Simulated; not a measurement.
{"formula": "CsSb2F7", "space_group": "C2/c", "property": "effective masses", "method": {"name": "r²SCAN without spin–orbit coupling or phonons, as the bare bands' conductivity masses, averaged over each edge's carriers at 300 K", "program": "The DFT code and BoltzTraP2 26.3.1"}, "notes": ["A carrier's mass is the harmonic mean over directions.", "The distance to the next band is the least at one k-point, among the states within 0.1 eV of the edge.", "Spin–orbit coupling on its heavy atoms can change the masses markedly.", "Coordinates of k are in the reciprocal axes of the conventional cell.", "The remaining notes are on the crystal's structure and ground state.", "The gap of a halide in r²SCAN is typically 25 to 35% too narrow, by our tests."], "caution": "Some of these results are doubtful; see the notes after them.", "values": {"electron_mass_mₑ": 3.4, "electron_masses_by_direction_mₑ": {"along b": 1.8, "normal to the ab plane": 3.8, "along a": 17}, "electron_density_of_states_mass_mₑ": 6.7, "effective_density_of_conduction_states_at_300_K_per_cm3": 4.4e+20, "conduction_bottom_at": "near k = (0.78, 0.44, −0.39)", "distance_to_the_next_conduction_band_eV": 0.0, "hole_mass_mₑ": 5.9, "hole_masses_by_direction_mₑ": {"at 3° from c": 2.8, "along b": 8.8, "at 3° from the normal to the bc plane": 24}, "hole_density_of_states_mass_mₑ": 5.4, "effective_density_of_valence_states_at_300_K_per_cm3": 3.2e+20, "valence_top_at": "zone-boundary point k = (1, 0, 0)", "distance_to_the_next_valence_band_eV": 0.15}, "structure": {"cell": {"a": 19.683, "b": 5.411, "c": 7.11, "beta": 83.63}, "sites": [["Cs", "4e", 0, 0.7829, 0.25], ["Sb", "8f", 0.1656, 0.256, 0.2357], ["F", "4c", 0.25, 0.25, 0], ["F", "8f", 0.07, 0.3117, 0.3514], ["F", "8f", 0.1182, 0.1253, 1.0313], ["F", "8f", 0.1606, 0.4064, 0.6473]], "relaxed_in": "r²SCAN", "starting_structure": "a calculated one from the Materials Project"}, "ground_state": {"method": "r²SCAN", "program": "dft", "energy_above_hull_meV_per_atom": 20, "magnetic_order": "none"}, "notes_on_the_results": {"notes": ["The remaining notes are on the crystal's structure and ground state.", "The crystal's relaxation moved far from the starting structure.", "The crystal lies 20 meV per atom above another structure of this formula, a measured one (COD 4343796) in space group C2/c too but with its atoms arranged differently."], "on_the_method": {"known_error": "We have no test on bands as narrow as its electrons' and holes', whose masses depend strongly on the functional, and whose real carriers often hop as small polarons."}}, "run_times": {"this_property": ["r²SCAN single point with band energies, 5 runs (20 atoms, 30 k-points): from 10 s (bands at 50 k-points) to 34 s (bands at 320 k-points) on 16 vCPUs (AMD EPYC), summing to 1.8 min.", "r²SCAN single point with band energies, 2 runs (20 atoms, 30 k-points): 12 s (bands at 1 k-point) and 18 s (bands at 14 k-points) on 4 vCPUs (AMD EPYC).", "BoltzTraP2, band interpolation and Boltzmann transport (20 atoms, 6 bands, 584 irreducible k-points): 23 s on 4 vCPUs (AMD EPYC).", "Together these used 32 vCPU-minutes."]}}